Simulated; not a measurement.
{"formula": "MgPd2PtO6", "space_group": "Cmmm", "property": "Bader charges", "method": {"name": "r²SCAN, with Bader's analysis of the density", "program": "our DFT code", "known_error": "In our tests on over 100 crystals, our DFT code's and VASP's mean charges of an element differed by 0.01 e in the median, and by about 0.3 e at most, in perchlorates, where our DFT code's match a calculation with all the electrons."}, "notes": ["Sites are numbered by element in the order of the structure's list, and are given only where an element's atoms differ by 0.05 e or more.", "A Bader charge is not an oxidation state: in a salt it's usually smaller, and in an alloy it also counts how the atoms share the space.", "Our own script averages the atoms' charges, and gives any maximum of the density on a bond between two like atoms of a non-metal or metalloid to those atoms.", "The values leave out spin–orbit coupling."], "caution": "The crystal's structure or ground state is in some doubt; see the notes after the results.", "values": {"mean_charges_e": {"Mg": 1.77, "Pd": 1.45, "Pt": 1.1, "O": -0.96}, "charges_of_unlike_sites_e": {"O1": -1.08, "O2": -0.9}, "mean_basin_volumes_Å3": {"Mg": 5.1, "Pd": 11.5, "Pt": 16.5, "O": 11.0}}, "structure": {"cell": {"a": 7.094, "b": 9.887, "c": 3.153}, "sites": [["Mg", "2a", 0, 0, 0], ["Pd", "4f", 0.25, 0.25, 0.5], ["Pt", "2b", 0.5, 0, 0], ["O", "4j", 0, 0.149, 0.5], ["O", "8p", 0.2101, 0.3737, 0]], "relaxed_in": "r²SCAN", "starting_structure": "a calculated one from the Open Quantum Materials Database"}, "ground_state": {"method": "r²SCAN", "program": "our DFT code", "energy_above_hull_meV_per_atom": 39, "magnetic_order": "none"}, "notes_on_the_results": {"notes": ["The remaining notes are on the crystal's structure and ground state.", "In r²SCAN, a gap as narrow as this crystal's is often half the real one, or less."]}, "run_times": {"this_property": ["Our DFT code, r²SCAN single point with Bader charges (10 atoms, 784 k-points): 24 s on 4 vCPUs (AMD EPYC)."]}}